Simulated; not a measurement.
{"formula": "C16H10CdCl2N10S2", "space_group": "P-1", "property": "infrared spectrum", "method": {"name": "r²SCAN+rVV10, from the harmonic vibrations at Γ and the Born charges, with the response to a field in r²SCAN", "program": "dft", "known_error": "In our tests of r²SCAN on 200 measured infrared and Raman lines of 41 crystals, half of the frequencies were within 1.6% and nine in ten within 7%, soft ones worst, but no intensity was compared with a measurement."}, "notes": ["By symmetry, the optical modes are 60Ag, seen in Raman spectra alone; and 60Au, seen in infrared spectra alone.", "Only a few kinds of bond are examined in naming a mode's motion, so it may also stretch others.", "The lines are at their harmonic, transverse frequencies. Stability away from Γ wasn't calculated. Intensities are areas, averaged over directions and for a mole of the formula as it's written. A relative one has the largest as 100, and is null where symmetry forbids the line. Only the main shares of the kinetic energy are given.", "Harmonic stretches of bonds to H lie several per cent above the real ones.", "The remaining notes are on the crystal's structure and ground state.", "The gap in r²SCAN+rVV10 is typically 20 to 30% too narrow, by our tests."], "caution": "Some of these results are doubtful; see the notes after them.", "values": {"infrared_active_lines": 60, "strongest_line_cm-1": 2115, "its_intensity_km_per_mol": 2238, "total_intensity_km_per_mol": 7642, "highest_polar_longitudinal_frequency_cm-1": 3275, "lines": [{"frequency_cm-1": 27, "symmetry": "Au", "relative_intensity": 0, "raman_active": false, "kinetic_energy": "Cd 30%, C 26%, N 20%"}, {"frequency_cm-1": 40, "symmetry": "Au", "relative_intensity": 0, "raman_active": false, "kinetic_energy": "Cl 35%, C 30%, Cd 15%"}, {"frequency_cm-1": 42, "symmetry": "Ag", "relative_intensity": null, "raman_active": true, "kinetic_energy": "C 46%, N 25%, Cl 22%"}, {"frequency_cm-1": 57, "symmetry": "Ag", "relative_intensity": null, "raman_active": true, "kinetic_energy": "C 46%, Cl 24%, N 19%"}, {"frequency_cm-1": 64, "symmetry": "Ag", "relative_intensity": null, "raman_active": true, "kinetic_energy": "Cl 41%, C 30%, N 20%"}, {"frequency_cm-1": 73, "symmetry": "Au", "relative_intensity": 0, "raman_active": false, "kinetic_energy": "Cl 30%, Cd 29%, N 19%"}, {"frequency_cm-1": 96, "symmetry": "Au", "relative_intensity": 0, "raman_active": false, "kinetic_energy": "C 43%, N 38%"}, {"frequency_cm-1": 97, "symmetry": "Ag", "relative_intensity": null, "raman_active": true, "kinetic_energy": "S 32%, C 31%, N 19%"}, {"frequency_cm-1": 98, "symmetry": "Au", "relative_intensity": 6, "raman_active": false, "kinetic_energy": "Cd 41%, N 36%, C 18%"}, {"frequency_cm-1": 100, "symmetry": "Ag", "relative_intensity": null, "raman_active": true, "kinetic_energy": "S 35%, N 33%, C 28%"}, {"frequency_cm-1": 107, "symmetry": "Ag", "relative_intensity": null, "raman_active": true, "kinetic_energy": "S 32%, C 30%, N 27%"}, {"frequency_cm-1": 108, "symmetry": "Au", "relative_intensity": 0, "raman_active": false, "kinetic_energy": "S 57%, N 24%"}, {"frequency_cm-1": 116, "symmetry": "Au", "relative_intensity": 4, "raman_active": false, "kinetic_energy": "S 38%, C 21%, N 21%"}, {"frequency_cm-1": 116, "symmetry": "Ag", "relative_intensity": null, "raman_active": true, "kinetic_energy": "C 38%, N 28%, S 26%"}, {"frequency_cm-1": 122, "symmetry": "Au", "relative_intensity": 0, "raman_active": false, "kinetic_energy": "C 55%, N 23%"}, {"frequency_cm-1": 123, "symmetry": "Ag", "relative_intensity": null, "raman_active": true, "kinetic_energy": "N 42%, C 26%, S 22%"}, {"frequency_cm-1": 126, "symmetry": "Ag", "relative_intensity": null, "raman_active": true, "kinetic_energy": "Cl 39%, C 30%, N 22%"}, {"frequency_cm-1": 130, "symmetry": "Au", "relative_intensity": 0, "raman_active": false, "kinetic_energy": "C 35%, Cl 29%, N 23%"}, {"frequency_cm-1": 133, "symmetry": "Ag", "relative_intensity": null, "raman_active": true, "kinetic_energy": "C 51%, N 30%"}, {"frequency_cm-1": 144, "symmetry": "Ag", "relative_intensity": null, "raman_active": true, "kinetic_energy": "S 47%, N 41%"}, {"frequency_cm-1": 146, "symmetry": "Au", "relative_intensity": 0, "raman_active": false, "kinetic_energy": "C 34%, N 34%"}, {"frequency_cm-1": 164, "symmetry": "Ag", "relative_intensity": null, "raman_active": true, "kinetic_energy": "N 61%, C 32%"}, {"frequency_cm-1": 164, "symmetry": "Au", "relative_intensity": 1, "raman_active": false, "kinetic_energy": "Cd 49%, C 30%"}, {"frequency_cm-1": 173, "symmetry": "Au", "relative_intensity": 0, "raman_active": false, "kinetic_energy": "S 50%, N 29%"}, {"frequency_cm-1": 176, "symmetry": "Ag", "relative_intensity": null, "raman_active": true, "kinetic_energy": "C 35%, N 33%, Cl 25%"}, {"frequency_cm-1": 178, "symmetry": "Au", "relative_intensity": 0, "raman_active": false, "kinetic_energy": "N 33%, C 33%"}, {"frequency_cm-1": 181, "symmetry": "Ag", "relative_intensity": null, "raman_active": true, "kinetic_energy": "C 62%, H 16%"}, {"frequency_cm-1": 184, "symmetry": "Au", "relative_intensity": 0, "raman_active": false, "kinetic_energy": "C 40%, N 27%, Cl 23%"}, {"frequency_cm-1": 207, "symmetry": "Ag", "relative_intensity": null, "raman_active": true, "kinetic_energy": "N 51%, C 26%, S 22%"}, {"frequency_cm-1": 223, "symmetry": "Au", "relative_intensity": 8, "raman_active": false, "kinetic_energy": "N 43%, Cd 23%, C 19%"}, {"frequency_cm-1": 299, "symmetry": "Ag", "relative_intensity": null, "raman_active": true, "kinetic_energy": "N 65%, C 23%"}, {"frequency_cm-1": 299, "symmetry": "Au", "relative_intensity": 0, "raman_active": false, "kinetic_energy": "N 47%, C 32%"}, {"frequency_cm-1": 301, "symmetry": "Au", "relative_intensity": 0, "raman_active": false, "kinetic_energy": "N 53%, C 32%"}, {"frequency_cm-1": 301, "symmetry": "Ag", "relative_intensity": null, "raman_active": true, "kinetic_energy": "N 38%, C 35%, Cl 19%"}, {"frequency_cm-1": 384, "symmetry": "Ag", "relative_intensity": null, "raman_active": true, "kinetic_energy": "C 41%, N 36%, Cl 19%"}, {"frequency_cm-1": 386, "symmetry": "Au", "relative_intensity": 0, "raman_active": false, "kinetic_energy": "C 40%, N 36%, Cl 19%"}, {"frequency_cm-1": 420, "symmetry": "Au", "relative_intensity": 2, "raman_active": false, "kinetic_energy": "C 45%, Cl 39%"}, {"frequency_cm-1": 422, "symmetry": "Ag", "relative_intensity": null, "raman_active": true, "kinetic_energy": "C 45%, Cl 38%"}, {"frequency_cm-1": 444, "symmetry": "Au", "relative_intensity": 0, "raman_active": false, "kinetic_energy": "C 66%, H 20%"}, {"frequency_cm-1": 448, "symmetry": "Ag", "relative_intensity": null, "raman_active": true, "kinetic_energy": "C 66%, H 20%"}, {"frequency_cm-1": 472, "symmetry": "Au", "relative_intensity": 0, "raman_active": false, "kinetic_energy": "C 73%, N 21%"}, {"frequency_cm-1": 477, "symmetry": "Ag", "relative_intensity": null, "raman_active": true, "kinetic_energy": "C 74%, N 20%"}, {"frequency_cm-1": 488, "symmetry": "Ag", "relative_intensity": null, "raman_active": true, "kinetic_energy": "C 72%, N 24%"}, {"frequency_cm-1": 488, "symmetry": "Au", "relative_intensity": 1, "raman_active": false, "kinetic_energy": "C 72%, N 24%"}, {"frequency_cm-1": 519, "symmetry": "Ag", "relative_intensity": null, "raman_active": true, "kinetic_energy": "C 50%, N 36%"}, {"frequency_cm-1": 525, "symmetry": "Au", "relative_intensity": 0, "raman_active": false, "kinetic_energy": "C 50%, N 36%"}, {"frequency_cm-1": 610, "symmetry": "Au", "relative_intensity": 0, "raman_active": false, "kinetic_energy": "C 73%, N 15%"}, {"frequency_cm-1": 615, "symmetry": "Ag", "relative_intensity": null, "raman_active": true, "kinetic_energy": "C 76%"}, {"frequency_cm-1": 663, "symmetry": "Ag", "relative_intensity": null, "raman_active": true, "kinetic_energy": "N 40%, C 35%, H 24%"}, {"frequency_cm-1": 665, "symmetry": "Au", "relative_intensity": 5, "raman_active": false, "kinetic_energy": "C 41%, N 36%, H 22%"}, {"frequency_cm-1": 670, "symmetry": "Ag", "relative_intensity": null, "raman_active": true, "kinetic_energy": "C 70%, N 22%"}, {"frequency_cm-1": 671, "symmetry": "Au", "relative_intensity": 2, "raman_active": false, "kinetic_energy": "C 67%, N 24%"}, {"frequency_cm-1": 686, "symmetry": "Ag", "relative_intensity": null, "raman_active": true, "kinetic_energy": "N 65%, C 22%"}, {"frequency_cm-1": 690, "symmetry": "Au", "relative_intensity": 1, "raman_active": false, "kinetic_energy": "N 67%, C 24%"}, {"frequency_cm-1": 739, "symmetry": "Ag", "relative_intensity": null, "raman_active": true, "kinetic_energy": "C 52%, H 31%, N 17%"}, {"frequency_cm-1": 744, "symmetry": "Au", "relative_intensity": 0, "raman_active": false, "kinetic_energy": "C 58%, H 24%, N 17%"}, {"frequency_cm-1": 790, "symmetry": "Ag", "relative_intensity": null, "raman_active": true, "kinetic_energy": "C 73%, N 16%"}, {"frequency_cm-1": 795, "symmetry": "Au", "relative_intensity": 8, "raman_active": false, "kinetic_energy": "C 72%, N 17%"}, {"frequency_cm-1": 806, "symmetry": "Au", "relative_intensity": 1, "raman_active": false, "kinetic_energy": "S 40%, N 39%, C 21%"}, {"frequency_cm-1": 806, "symmetry": "Ag", "relative_intensity": null, "raman_active": true, "kinetic_energy": "S 40%, N 39%, C 21%"}, {"frequency_cm-1": 817, "symmetry": "Ag", "relative_intensity": null, "raman_active": true, "kinetic_energy": "H 57%, C 39%"}, {"frequency_cm-1": 820, "symmetry": "Au", "relative_intensity": 8, "raman_active": false, "kinetic_energy": "H 66%, C 32%"}, {"frequency_cm-1": 874, "symmetry": "Ag", "relative_intensity": null, "raman_active": true, "kinetic_energy": "H 68%, C 28%"}, {"frequency_cm-1": 874, "symmetry": "Au", "relative_intensity": 2, "raman_active": false, "kinetic_energy": "H 68%, C 28%"}, {"frequency_cm-1": 895, "symmetry": "Ag", "relative_intensity": null, "raman_active": true, "kinetic_energy": "H 71%, C 27%"}, {"frequency_cm-1": 895, "symmetry": "Au", "relative_intensity": 0, "raman_active": false, "kinetic_energy": "H 71%, C 27%"}, {"frequency_cm-1": 923, "symmetry": "Ag", "relative_intensity": null, "raman_active": true, "kinetic_energy": "H 72%, C 28%"}, {"frequency_cm-1": 933, "symmetry": "Au", "relative_intensity": 0, "raman_active": false, "kinetic_energy": "H 73%, C 27%"}, {"frequency_cm-1": 996, "symmetry": "Au", "relative_intensity": 8, "raman_active": false, "kinetic_energy": "N 55%, C 31%"}, {"frequency_cm-1": 997, "symmetry": "Ag", "relative_intensity": null, "raman_active": true, "kinetic_energy": "N 55%, C 32%"}, {"frequency_cm-1": 1000, "symmetry": "Au", "relative_intensity": 0, "raman_active": false, "kinetic_energy": "C 53%, N 39%"}, {"frequency_cm-1": 1002, "symmetry": "Ag", "relative_intensity": null, "raman_active": true, "kinetic_energy": "C 51%, N 41%"}, {"frequency_cm-1": 1012, "symmetry": "Au", "relative_intensity": 6, "raman_active": false, "kinetic_energy": "N 63%, C 32%"}, {"frequency_cm-1": 1014, "symmetry": "Ag", "relative_intensity": null, "raman_active": true, "kinetic_energy": "N 58%, C 32%"}, {"frequency_cm-1": 1018, "symmetry": "Ag", "relative_intensity": null, "raman_active": true, "kinetic_energy": "H 70%, C 26%"}, {"frequency_cm-1": 1020, "symmetry": "Au", "relative_intensity": 0, "raman_active": false, "kinetic_energy": "H 75%, C 25%"}, {"frequency_cm-1": 1089, "symmetry": "Au", "relative_intensity": 9, "raman_active": false, "kinetic_energy": "C 40%, H 37%, N 22%"}, {"frequency_cm-1": 1091, "symmetry": "Ag", "relative_intensity": null, "raman_active": true, "kinetic_energy": "C 39%, H 39%, N 21%"}, {"frequency_cm-1": 1102, "symmetry": "Au", "relative_intensity": 2, "raman_active": false, "kinetic_energy": "H 61%, C 35%"}, {"frequency_cm-1": 1103, "symmetry": "Ag", "relative_intensity": null, "raman_active": true, "kinetic_energy": "H 62%, C 35%"}, {"frequency_cm-1": 1151, "symmetry": "Ag", "relative_intensity": null, "raman_active": true, "kinetic_energy": "C 54%, H 33%"}, {"frequency_cm-1": 1155, "symmetry": "Au", "relative_intensity": 17, "raman_active": false, "kinetic_energy": "C 53%, H 35%"}, {"frequency_cm-1": 1168, "symmetry": "Au", "relative_intensity": 2, "raman_active": false, "kinetic_energy": "H 64%, C 23%"}, {"frequency_cm-1": 1173, "symmetry": "Ag", "relative_intensity": null, "raman_active": true, "kinetic_energy": "H 84%"}, {"frequency_cm-1": 1185, "symmetry": "Ag", "relative_intensity": null, "raman_active": true, "kinetic_energy": "C 45%, H 32%, N 23%"}, {"frequency_cm-1": 1189, "symmetry": "Au", "relative_intensity": 3, "raman_active": false, "kinetic_energy": "H 52%, C 32%, N 16%"}, {"frequency_cm-1": 1228, "symmetry": "Ag", "relative_intensity": null, "raman_active": true, "kinetic_energy": "H 58%, N 33%"}, {"frequency_cm-1": 1231, "symmetry": "Au", "relative_intensity": 4, "raman_active": false, "kinetic_energy": "H 55%, N 35%"}, {"frequency_cm-1": 1273, "symmetry": "Ag", "relative_intensity": null, "raman_active": true, "kinetic_energy": "N 51%, C 35%"}, {"frequency_cm-1": 1274, "symmetry": "Au", "relative_intensity": 0, "raman_active": false, "kinetic_energy": "N 49%, C 36%"}, {"frequency_cm-1": 1322, "symmetry": "Au", "relative_intensity": 10, "raman_active": false, "kinetic_energy": "C 38%, N 37%, H 25%"}, {"frequency_cm-1": 1323, "symmetry": "Ag", "relative_intensity": null, "raman_active": true, "kinetic_energy": "N 37%, C 37%, H 26%"}, {"frequency_cm-1": 1348, "symmetry": "Ag", "relative_intensity": null, "raman_active": true, "kinetic_energy": "C 69%, N 28%"}, {"frequency_cm-1": 1350, "symmetry": "Au", "relative_intensity": 0, "raman_active": false, "kinetic_energy": "C 67%, N 29%"}, {"frequency_cm-1": 1389, "symmetry": "Au", "relative_intensity": 8, "raman_active": false, "kinetic_energy": "C 48%, N 37%"}, {"frequency_cm-1": 1390, "symmetry": "Ag", "relative_intensity": null, "raman_active": true, "kinetic_energy": "C 49%, N 37%"}, {"frequency_cm-1": 1434, "symmetry": "Au", "relative_intensity": 4, "raman_active": false, "kinetic_energy": "C 43%, N 29%, H 28%"}, {"frequency_cm-1": 1437, "symmetry": "Ag", "relative_intensity": null, "raman_active": true, "kinetic_energy": "C 43%, H 30%, N 27%"}, {"frequency_cm-1": 1450, "symmetry": "Ag", "relative_intensity": null, "raman_active": true, "kinetic_energy": "C 67%, H 21%"}, {"frequency_cm-1": 1453, "symmetry": "Au", "relative_intensity": 8, "raman_active": false, "kinetic_energy": "C 67%, H 22%"}, {"frequency_cm-1": 1472, "symmetry": "Ag", "relative_intensity": null, "raman_active": true, "kinetic_energy": "C 46%, N 39%, H 15%"}, {"frequency_cm-1": 1476, "symmetry": "Au", "relative_intensity": 31, "raman_active": false, "kinetic_energy": "C 48%, N 36%, H 17%"}, {"frequency_cm-1": 1541, "symmetry": "Au", "relative_intensity": 15, "raman_active": false, "kinetic_energy": "C 55%, N 27%, H 18%"}, {"frequency_cm-1": 1543, "symmetry": "Ag", "relative_intensity": null, "raman_active": true, "kinetic_energy": "C 56%, N 27%, H 17%"}, {"frequency_cm-1": 1599, "symmetry": "Ag", "relative_intensity": null, "raman_active": true, "kinetic_energy": "C 80%"}, {"frequency_cm-1": 1603, "symmetry": "Au", "relative_intensity": 8, "raman_active": false, "kinetic_energy": "C 79%"}, {"frequency_cm-1": 1618, "symmetry": "Au", "relative_intensity": 17, "raman_active": false, "kinetic_energy": "C 86%"}, {"frequency_cm-1": 1619, "symmetry": "Ag", "relative_intensity": null, "raman_active": true, "kinetic_energy": "C 85%"}, {"frequency_cm-1": 2109, "symmetry": "Ag", "relative_intensity": null, "raman_active": true, "kinetic_energy": "C 61%, N 39%"}, {"frequency_cm-1": 2115, "symmetry": "Au", "relative_intensity": 100, "raman_active": false, "kinetic_energy": "C 60%, N 39%"}, {"frequency_cm-1": 3170, "symmetry": "Ag", "relative_intensity": null, "raman_active": true, "kinetic_energy": "H 92%", "motion": "stretches C–H"}, {"frequency_cm-1": 3170, "symmetry": "Au", "relative_intensity": 10, "raman_active": false, "kinetic_energy": "H 92%", "motion": "stretches C–H"}, {"frequency_cm-1": 3182, "symmetry": "Au", "relative_intensity": 4, "raman_active": false, "kinetic_energy": "H 91%", "motion": "stretches C–H"}, {"frequency_cm-1": 3182, "symmetry": "Ag", "relative_intensity": null, "raman_active": true, "kinetic_energy": "H 91%", "motion": "stretches C–H"}, {"frequency_cm-1": 3233, "symmetry": "Au", "relative_intensity": 6, "raman_active": false, "kinetic_energy": "H 91%", "motion": "stretches C–H"}, {"frequency_cm-1": 3237, "symmetry": "Ag", "relative_intensity": null, "raman_active": true, "kinetic_energy": "H 91%", "motion": "stretches C–H"}, {"frequency_cm-1": 3237, "symmetry": "Au", "relative_intensity": 7, "raman_active": false, "kinetic_energy": "H 91%", "motion": "stretches C–H"}, {"frequency_cm-1": 3241, "symmetry": "Ag", "relative_intensity": null, "raman_active": true, "kinetic_energy": "H 92%", "motion": "stretches C–H"}, {"frequency_cm-1": 3275, "symmetry": "Ag", "relative_intensity": null, "raman_active": true, "kinetic_energy": "H 91%", "motion": "stretches C–H"}, {"frequency_cm-1": 3275, "symmetry": "Au", "relative_intensity": 5, "raman_active": false, "kinetic_energy": "H 91%", "motion": "stretches C–H"}]}, "structure": {"cell": {"a": 5.709, "b": 7.663, "c": 12.187, "alpha": 107.05, "beta": 90.59, "gamma": 90.99}, "sites": [["Cd", "1a", 0, 0, 0], ["C", "2i", 0.0069, 0.1286, 0.2823], ["C", "2i", 0.0314, 0.394, 0.7127], ["C", "2i", 0.0689, 0.7914, 0.5085], ["C", "2i", 0.1655, 0.7196, 0.3127], ["C", "2i", 0.1673, 0.4044, 0.6207], ["C", "2i", 0.2198, 0.8158, 0.4258], ["C", "2i", 0.2993, 0.0348, 0.7726], ["C", "2i", 0.4993, 0.7625, 0.957], ["N", "2i", 0.1056, 0.9682, 0.8119], ["N", "2i", 0.1156, 0.8811, 0.626], ["N", "2i", 0.1226, 0.3149, 0.5122], ["N", "2i", 0.3125, 0.9855, 0.6601], ["N", "2i", 0.3229, 0.1848, 0.0708], ["H", "2i", 0.0789, 0.4727, 0.7996], ["H", "2i", 0.1696, 0.204, 0.287], ["H", "2i", 0.2774, 0.7309, 0.2438], ["H", "2i", 0.3736, 0.9035, 0.4479], ["H", "2i", 0.4309, 0.1201, 0.8283], ["S", "2i", 0.2532, 0.6905, 0.9972], ["Cl", "2i", 0.414, 0.547, 0.6488]], "relaxed_in": "r²SCAN+rVV10", "starting_structure": "a measured one from the Crystallography Open Database"}, "ground_state": {"method": "r²SCAN+rVV10", "program": "dft", "energy_above_hull_meV_per_atom": 308, "magnetic_order": "none"}, "notes_on_the_results": {"notes": ["The Born charges, as means over directions and each element's atoms, are 2.76 for Cd, 0.37 for C, −0.79 for N, 0.20 for H, −0.89 for S and −0.47 for Cl. A line's dipole needn't follow from the mean Born charges, since their principal values run from 2.16 to 3.21 for Cd, from −0.88 to 2.74 for C, from −2.63 to −0.06 for N, from −1.61 to −0.51 for S and from −1.29 to −0.01 for Cl.", "The lowest vibration at Γ, at 27 cm⁻¹, is too near zero to tell whether the crystal would distort.", "The remaining notes are on the crystal's structure and ground state.", "Its volume ends 5% smaller than in the measured structure from which it began. The calculation leaves out thermal and zero-point expansion."]}, "run_times": {"this_property": ["r²SCAN+rVV10 finite-difference Γ-point phonons with their ground state (41 atoms, 36 k-points): 21 min on 16 vCPUs (Intel Xeon).", "r²SCAN DFPT permittivity and Born charges with their ground state (41 atoms, 36 k-points, further k-points of its own for the field's response): 16 s on 16 vCPUs (AMD EPYC).", "Together these used 5.8 vCPU-hours."]}}